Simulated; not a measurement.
{"material": "amorphous SiO₂/largely crystalline HfO₂ with an oxide layer of 75% Gd and 25% V", "family": "dipole layers between amorphous silica and largely crystalline hafnia", "design": {"dopant": "V", "codopant": "Gd", "share": 75}, "added_cations_1e14_per_cm2": {"Gd": 5.44, "V": 1.81}, "method": "Learned potentials made this structure. NEP89 quenched the two films, and PET-MAD relaxed them, and then, with every mass set to 25 u, melted the middle of the stack at 5000 K, held it at 3200 K for 4.5 ps, cooled it to 1400 K in 9 ps and then to 100 K, and relaxed it. r²SCAN in VASP at 420 eV (PAW, Γ point, dipole correction) then relaxed it for up to 12 steps, towards 0.12 eV/Å. Atoms tagged 0 stayed where the potentials put them, and those tagged 2 moved as one body. A threshold shift is the vacuum step of a blank, which is the same stack with a layer of HfO₂, less this stack's. The learned potential is poor for open 4f shells, so it melted Y in place of Gd, and only the DFT relaxation tells the two apart. There Gd is trivalent, with its 4f electrons held in the core, so their levels are left out of the gap. Our DFT code has no PAW file of Eu, Gd or Yb with 4f in the core, so VASP calculated these cells. The undoped ones are our DFT code's.", "check_against_measurements": "This method missed its check: for six elements, differences between mean shifts were 0.32 V off, where 0.25 was allowed and predicting no change gives 0.44. That supports a large change's direction, and not its size. The other quantities are unchecked. Measured with Gd alone, in other stacks: about −0.35 V from a cap of unknown dose, though +0.11 V without the gate's silicon overlayer (Caraveo-Frescas et al., Applied Physics Letters, 2012). No measured shift was compared for V.", "limits": "There is no silicon channel, gate metal or fixed charge, and the layer was put at the interface by hand. The potentials have no explicit long-range electrostatics. PET-MAD's energies favour large dipoles more than r²SCAN's do, so it probably exaggerates differences between layers. The slab's free faces can set its gap. The melt's height is fixed by an assumed volume for each oxide, which the added thickness mostly repeats.", "note": "This is one small glass. Its step scatters from glass to glass by 0.6 to 1.2 V, depending on the layer, so only the mean of many is a prediction. A state's shares are of its weight inside VASP's PAW spheres, and another division would give other shares.", "zero_of_the_shifts": "The blank only adds HfO₂ to HfO₂, which should shift nothing, yet its vacuum step lies 0.26 ± 0.05 V from that of the stack with no layer, for an unknown cause. So the zero of these shifts is unsure by about that much, and those from the blank were mostly more negative than the measured ones.", "threshold_shift_of_all_cells_V": {"mean": -0.349, "standard_error": 0.066, "cells": 128, "mean_from_the_stack_with_no_layer": -0.084}, "r2SCAN": {"vacuum_step_hafnia_less_silica_eV": -0.041, "slab_gap_eV": 1.488, "highest_filled_state_shares": {"O": 0.92, "Si": 0.0, "Hf": 0.04, "Gd": 0.03, "V": 0.0}, "lowest_empty_state_shares": {"O": 0.51, "Si": 0.49, "Hf": 0.0, "Gd": 0.0, "V": 0.0}, "threshold_shift_V": -0.934, "largest_force_left_eV_per_angstrom": 0.111, "dopants": {"Gd": {"effective_coordination_number": 5.54, "oxygen_bond_angstrom": 2.306, "share_of_its_oxygens_on_Si": 0.18, "share_of_its_oxygens_on_Hf": 0.71}, "V": {"effective_coordination_number": 3.84, "oxygen_bond_angstrom": 1.716, "share_of_its_oxygens_on_Si": 0.12, "share_of_its_oxygens_on_Hf": 0.5}}, "Si_O_Si_bridges": 44, "oxygens_on_one_Si": 7, "O_O_bonds": 0}, "structure_from_the_learned_potentials": {"cell_angstrom": [10.5, 10.5, 30.0], "elements": "O O O O O O Si O Si Si Si O O O O O Si Si Si O O O O O O Si Si Si O O O Si O O O O Si O O O O Si O O O O Si Si O O Si Si O O Si O O O O O Si Si Si Si O O O Si O O O Si O O Hf O O Hf O Hf O O O Hf O Hf O O O O Hf O Hf Hf Hf Hf O O O O O O Hf O O O Hf O Hf O O O O Hf O O Hf Hf O O O Hf O O Hf O Hf O O O Hf Hf O O O Hf Hf O O O O Hf O O Gd O O V Gd O O O O O O O Gd O V O O Gd Gd Gd O O", "tags": "1011100110110100010100100110001000010111100100001000111100111110010101012111221222212211122121112112112221111211222212122112211221112212211122211111111111111111111111", "positions_angstrom": [[8.706, 2.062, 12.729], [5.072, 6.774, 6.756], [5.926, 5.832, 9.898], [7.677, 4.166, 11.505], [0.139, 8.448, 12.395], [7.881, 7.636, 6.419], [1.552, 8.604, 6.761], [6.307, 8.28, 11.155], [4.415, 5.317, 9.968], [4.148, 9.952, 6.594], [8.87, 0.518, 13.236], [3.67, 6.103, 11.203], [2.979, 3.093, 6.663], [3.492, 1.482, 13.319], [3.766, 5.393, 8.486], [9.77, 1.144, 8.851], [4.413, 2.364, 6.895], [6.478, 9.285, 12.422], [8.202, 1.289, 9.254], [4.28, 3.864, 10.742], [1.189, 4.68, 8.245], [5.832, 3.13, 6.587], [2.372, 9.937, 12.174], [2.469, 7.542, 7.626], [9.342, 5.638, 5.698], [0.661, 7.779, 13.818], [3.717, 0.379, 12.165], [9.357, 4.074, 6.144], [6.7, 7.83, 8.61], [0.802, 9.751, 7.625], [1.018, 6.33, 10.391], [0.252, 5.694, 9.106], [4.373, 0.968, 6.046], [9.897, 6.681, 8.106], [2.63, 5.498, 6.163], [8.219, 6.647, 10.65], [3.447, 0.871, 9.048], [9.357, 1.478, 17.042], [0.518, 9.992, 10.287], [4.238, 4.617, 13.455], [1.548, 8.861, 14.63], [7.42, 2.819, 6.867], [1.883, 1.278, 8.865], [1.931, 4.322, 12.033], [0.444, 3.66, 6.056], [4.423, 2.023, 8.483], [1.805, 4.212, 6.788], [0.62, 0.262, 8.864], [7.887, 10.113, 12.229], [3.784, 10.035, 8.186], [9.432, 7.019, 6.565], [6.34, 7.835, 7.033], [5.116, 10.139, 12.463], [9.657, 4.679, 9.791], [6.795, 7.172, 10.099], [9.942, 5.358, 12.254], [8.34, 2.939, 5.458], [7.462, 1.465, 7.8], [1.601, 6.573, 13.152], [3.804, 0.793, 10.597], [3.549, 4.64, 12.027], [8.833, 5.204, 11.086], [1.007, 5.683, 11.935], [3.541, 6.37, 7.211], [8.438, 3.956, 7.542], [7.433, 1.761, 10.498], [2.795, 9.296, 5.889], [7.399, 2.662, 12.028], [5.598, 9.187, 6.469], [0.011, 0.432, 12.829], [0.24, 7.899, 6.022], [0.794, 9.819, 11.891], [7.772, 3.045, 22.523], [6.037, 3.314, 19.191], [4.767, 4.767, 18.615], [8.989, 8.377, 20.893], [7.771, 10.046, 22.524], [3.933, 1.291, 23.021], [9.956, 4.485, 17.214], [1.267, 6.54, 24.116], [7.815, 1.293, 24.481], [10.299, 6.542, 22.722], [10.298, 3.042, 22.724], [7.46, 2.866, 20.462], [2.562, 4.791, 24.492], [1.268, 3.04, 24.116], [0.778, 2.805, 19.305], [0.811, 10.427, 19.539], [8.941, 1.241, 20.82], [7.815, 4.793, 24.479], [6.522, 3.04, 24.11], [3.762, 8.244, 20.844], [9.185, 4.791, 23.008], [2.456, 3.16, 20.399], [3.532, 5.227, 15.344], [10.317, 8.378, 19.232], [0.121, 1.291, 24.536], [1.992, 0.632, 16.243], [5.116, 6.582, 15.083], [5.375, 1.29, 24.542], [6.22, 6.102, 19.206], [0.877, 6.353, 18.852], [1.268, 10.04, 24.116], [0.121, 4.792, 24.538], [2.521, 6.544, 22.534], [3.751, 4.784, 20.818], [10.161, 4.68, 19.314], [4.226, 8.998, 15.809], [2.55, 9.872, 20.368], [10.298, 10.04, 22.725], [0.59, 8.587, 17.375], [3.371, 1.268, 20.754], [5.046, 10.041, 22.729], [6.522, 6.54, 24.11], [2.562, 1.294, 24.493], [5.374, 8.29, 24.541], [2.371, 6.473, 20.328], [9.185, 1.291, 23.009], [9.0, 6.739, 18.858], [2.52, 3.045, 22.533], [7.772, 6.544, 22.523], [7.695, 6.705, 20.376], [3.432, 9.762, 18.534], [2.563, 8.293, 24.49], [3.934, 8.29, 23.019], [8.852, 9.962, 18.745], [2.265, 9.279, 16.439], [5.375, 4.79, 24.541], [7.814, 8.292, 24.478], [1.272, 8.203, 20.589], [7.48, 10.044, 20.342], [9.958, 1.304, 18.986], [0.12, 8.289, 24.538], [5.046, 3.04, 22.729], [3.61, 6.482, 18.722], [6.522, 10.039, 24.111], [9.186, 8.29, 23.008], [10.307, 3.005, 14.95], [6.348, 1.207, 20.606], [6.481, 8.326, 20.552], [5.046, 6.54, 22.727], [3.933, 4.79, 23.02], [2.52, 10.047, 22.534], [4.864, 4.533, 16.656], [5.114, 8.174, 18.844], [7.738, 3.307, 15.686], [1.163, 4.792, 20.735], [5.614, 8.133, 15.324], [1.626, 1.818, 14.552], [5.753, 1.287, 16.509], [6.278, 10.105, 18.643], [3.469, 3.156, 18.708], [2.958, 3.308, 15.297], [6.113, 2.429, 12.876], [8.499, 0.199, 14.732], [8.766, 3.048, 19.008], [0.171, 6.494, 16.593], [9.994, 7.193, 14.715], [9.255, 3.1, 16.242], [6.652, 8.296, 16.662], [8.697, 4.832, 20.838], [4.904, 1.342, 18.604], [7.556, 10.494, 16.697], [5.128, 2.565, 14.822], [6.527, 8.577, 13.87], [2.207, 6.442, 16.044]]}, "structure_after_r2SCAN": {"cell_angstrom": [10.5, 10.5, 30.0], "elements": "O O O O O O Si O Si Si Si O O O O O Si Si Si O O O O O O Si Si Si O O O Si O O O O Si O O O O Si O O O O Si Si O O Si Si O O Si O O O O O Si Si Si Si O O O Si O O O Si O O Hf O O Hf O Hf O O O Hf O Hf O O O O Hf O Hf Hf Hf Hf O O O O O O Hf O O O Hf O Hf O O O O Hf O O Hf Hf O O O Hf O O Hf O Hf O O O Hf Hf O O O Hf Hf O O O O Hf O O Gd O O V Gd O O O O O O O Gd O V O O Gd Gd Gd O O", "tags": "1011100110110100010100100110001000010111100100001000111100111110010101012111221222212211122121112112112221111211222212122112211221112212211122211111111111111111111111", "positions_angstrom": [[8.638, 1.866, 12.664], [5.072, 6.774, 6.756], [5.969, 5.705, 9.788], [7.696, 4.065, 11.512], [0.159, 8.24, 12.286], [7.881, 7.636, 6.419], [1.552, 8.604, 6.761], [6.203, 8.073, 11.154], [4.451, 5.225, 9.941], [4.148, 9.952, 6.594], [8.784, 0.313, 13.145], [3.74, 5.969, 11.216], [2.979, 3.093, 6.663], [3.438, 1.266, 13.348], [3.766, 5.393, 8.486], [9.77, 1.144, 8.851], [4.413, 2.364, 6.895], [6.392, 9.103, 12.393], [8.202, 1.289, 9.254], [4.278, 3.74, 10.632], [1.189, 4.68, 8.245], [5.832, 3.13, 6.587], [2.331, 9.797, 12.09], [2.469, 7.542, 7.626], [9.342, 5.638, 5.698], [0.62, 7.615, 13.761], [3.67, 0.245, 12.138], [9.357, 4.074, 6.144], [6.7, 7.83, 8.61], [0.802, 9.751, 7.625], [1.022, 6.33, 10.371], [0.252, 5.694, 9.106], [4.373, 0.968, 6.046], [9.897, 6.681, 8.106], [2.63, 5.498, 6.163], [8.21, 6.564, 10.623], [3.447, 0.871, 9.048], [9.182, 1.028, 16.912], [0.481, 9.913, 10.231], [4.052, 4.28, 13.392], [1.446, 8.735, 14.58], [7.42, 2.819, 6.867], [1.883, 1.278, 8.865], [1.881, 4.217, 11.815], [0.444, 3.66, 6.056], [4.423, 2.023, 8.483], [1.805, 4.212, 6.788], [0.62, 0.262, 8.864], [7.797, 9.915, 12.136], [3.784, 10.035, 8.186], [9.432, 7.019, 6.565], [6.34, 7.835, 7.033], [5.063, 9.991, 12.378], [9.664, 4.645, 9.758], [6.786, 7.068, 10.06], [9.946, 5.267, 12.213], [8.34, 2.939, 5.458], [7.462, 1.465, 7.8], [1.613, 6.415, 13.131], [3.765, 0.76, 10.598], [3.503, 4.45, 11.928], [8.824, 5.12, 11.066], [1.004, 5.594, 11.873], [3.541, 6.37, 7.211], [8.438, 3.956, 7.542], [7.379, 1.717, 10.47], [2.795, 9.296, 5.889], [7.354, 2.564, 12.017], [5.598, 9.187, 6.469], [-0.081, 0.209, 12.758], [0.24, 7.899, 6.022], [0.755, 9.647, 11.821], [7.491, 2.542, 22.338], [5.765, 2.839, 19.05], [4.486, 4.281, 18.496], [8.73, 7.889, 20.729], [7.491, 9.543, 22.338], [3.653, 0.789, 22.835], [9.732, 4.021, 17.086], [0.987, 6.038, 23.93], [7.535, 0.791, 24.295], [10.019, 6.04, 22.536], [10.018, 2.539, 22.538], [7.202, 2.377, 20.285], [2.282, 4.288, 24.306], [0.988, 2.538, 23.931], [0.513, 2.309, 19.177], [0.544, 9.948, 19.44], [8.67, 0.755, 20.66], [7.534, 4.29, 24.293], [6.242, 2.537, 23.925], [3.489, 7.741, 20.677], [8.905, 4.289, 22.822], [2.205, 2.658, 20.231], [3.267, 4.909, 15.236], [10.044, 7.905, 19.105], [-0.159, 0.788, 24.351], [1.901, 0.281, 16.395], [4.895, 6.202, 14.838], [5.095, 0.787, 24.356], [5.936, 5.584, 19.11], [0.552, 5.884, 18.743], [0.988, 9.537, 23.931], [-0.159, 4.289, 24.352], [2.241, 6.042, 22.349], [3.482, 4.281, 20.651], [9.928, 4.152, 19.173], [4.047, 8.54, 15.862], [2.267, 9.367, 20.242], [10.017, 9.538, 22.539], [0.362, 8.174, 17.275], [3.106, 0.77, 20.582], [4.766, 9.538, 22.543], [6.242, 6.037, 23.924], [2.282, 0.791, 24.307], [5.094, 7.787, 24.356], [2.086, 5.98, 20.176], [8.905, 0.788, 22.823], [8.682, 6.355, 18.634], [2.24, 2.543, 22.348], [7.492, 6.042, 22.338], [7.444, 6.217, 20.192], [3.139, 9.235, 18.411], [2.282, 7.79, 24.304], [3.654, 7.788, 22.833], [8.602, 9.502, 18.589], [2.084, 8.908, 16.496], [5.095, 4.288, 24.356], [7.534, 7.79, 24.292], [1.011, 7.71, 20.435], [7.215, 9.548, 20.17], [9.71, 0.807, 18.866], [-0.16, 7.787, 24.353], [4.766, 2.538, 22.543], [3.303, 5.958, 18.571], [6.242, 9.537, 23.925], [8.905, 7.788, 22.822], [10.133, 2.567, 14.848], [6.101, 0.714, 20.398], [6.236, 7.83, 20.383], [4.766, 6.037, 22.541], [3.653, 4.288, 22.834], [2.24, 9.544, 22.348], [4.635, 4.178, 16.514], [4.851, 7.655, 18.681], [7.507, 2.889, 15.542], [0.915, 4.287, 20.57], [5.42, 7.728, 15.217], [1.513, 1.35, 14.601], [5.591, 0.868, 16.381], [6.029, 9.588, 18.466], [3.191, 2.691, 18.534], [2.644, 3.055, 15.223], [6.048, 2.33, 12.825], [8.4, -0.06, 14.618], [8.508, 2.548, 18.836], [-0.139, 6.099, 16.445], [9.894, 7.002, 14.554], [9.045, 2.645, 16.124], [6.502, 7.742, 16.527], [8.452, 4.35, 20.644], [4.642, 0.847, 18.456], [7.363, 10.016, 16.55], [5.09, 2.372, 14.834], [6.371, 8.416, 13.857], [1.944, 6.132, 15.946]]}, "run_times": ["melt and quench of 2 cells with the learned potential PET-MAD, 64 runs (166 atoms): 2,123 to 7,068 s each on 4 vCPUs (AMD EPYC, Intel Xeon).", "r²SCAN relaxation in VASP, 128 runs (166 atoms): 1,186 to 7,533 s each on 16 vCPUs (AMD EPYC, Intel Xeon).", "HSE06 single point in VASP, 4 runs (166 atoms): 1,596 to 2,105 s each on 16 vCPUs (AMD EPYC)."]}